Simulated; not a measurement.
{"film": "amorphous In–Ga–Zn oxide (In:Ga:Zn = 5:1:6)", "defect": "one added H", "method": "Plane-wave PAW DFT in VASP 6.6.1, with the potentials In_d, Ga_d_GW, Zn, O and H, at 450 eV, in a periodic amorphous cell of about 72 metal atoms, made self-consistent at the one k-point (¼, ¼, ¼). Each run begins with a rough one in PBEsol, which in a charged cell gives a BRMIX warning, as it starts from neutral atoms. Every run is a single point at a structure that r²SCAN relaxed in our DFT code, in a cell that a learned potential had quenched. A defect's structure is a minimum from a search about one site. It needn't be the lowest there, nor its charge the stable one. The cell has one defect for about 100 O, and a uniform background cancels any charge. Its O are matched to the perfect film's by the least movement, which also names any vacant site, and a distance from the defect is from the nearest of that site and its H. r²SCAN and LAK are meta-GGAs, and HSE06 is a screened hybrid. A quadrupole coupling, as NMR sees it, is C_Q = eQV_zz/h, where V_zz is the largest principal value in size of the electric field gradient at the nucleus, with the atoms at rest and no spin. η is that tensor's asymmetry, from 0 to 1, and near 1 the sign of C_Q means little. Q is 2.85783 for ²H, −25.58 for ¹⁷O, 772 for ¹¹⁵In, 107 for ⁷¹Ga and 122 for ⁶⁷Zn, in mb (Pyykkö, Mol. Phys. 116, 1328, 2018), the last good to 8%. The cores are frozen, so their polarisation is left out. The atoms described are any H, any hydroxyl's O, the nearest metal to any H on metal and, where electrons are trapped, the nearby metal or pair of metals whose spheres gain most s electrons in r²SCAN. Beside an H, those must also match the metals that hold the electrons in our DFT code. If that leaves no O or no metal, the most changed one is added, which is that within 4 Å whose 1s level the defect moves most, up or down. In, Ga and Zn count as bonded to O within 2.65, 2.35 and 2.5 Å, and to H within 2.45, 2.2 and 2.25, and H to O within 1.3.", "film's_making": "The film is modelled by 7 cubic, periodic and stoichiometric cells of 162 atoms, with no surface and no hydrogen of their own. A learned potential cooled each from a melt, at 10 K/ps from 1,900 to 700 K, at no pressure. 1 more of this film's cells was dropped for beginning to crystallise. r²SCAN relaxed the cells to zero pressure, though a cube keeps a shear stress of about 1 GPa, and aged them: it put a vacancy (neutral, and +2) or a proton at each O, or a hydride beside each metal atom, relaxed, undid that and relaxed again, and kept any form that was over 0.04 eV lower with no O–O or metal–metal bond. A wider search can still find lower ones. A sputtered or ALD film isn't made so, and its structure may differ.", "known_errors": "Against PySCF's r²SCAN with all electrons in 11 small molecules, the gradients at In, Ga and Zn were on average 10 to 12% too small with the usual potentials, and 2 to 4% with semicore ones, which free the next s and p shells. With either they were about 4% too small at O, and 3% too large at H. In four cells of amorphous InGaZnO₄, semicore potentials raised In's by 10%, Ga's by 9% and Zn's by 4%. No value here is corrected for that. In five defects' cells with the usual potentials, a cutoff of 600 eV or four k-points moved an element's in r²SCAN by under 1% on average. No larger cell was tried, and no second code has repeated a film.", "lab_check": "Against seven measured couplings of Zn, Ga and O in crystalline oxides and hydroxides, r²SCAN's median miss was 20%, which misses our bar of 15%, LAK's 20% and HSE06's 18%. r²SCAN's were 20 to 26% too small at three Ga, 43% at the one Zn, and up to 17% too large at three O. With semicore potentials, which we tried afterwards, its median miss was 18%. We found none at In or H, or in a film.", "series": "Quadrupole couplings: added H atoms in amorphous In–Ga–Zn oxide (In:Ga:Zn = 5:1:6)", "cell": {"name": "cell 3, site 97", "atoms_with_no_defect": "In30 Ga6 Zn36 O90", "side_Å": 12.78, "film's_density_g/cm³": 6.14}, "charge": "+1", "hydrogen_is": "a hydroxyl", "atoms_within_4_Å_of_the_defect_or_described_below,_by_their_numbers_in_this_cell,_xyz_in_Å": "H 162: 0.00 0.00 0.00; O 80: -0.23 0.04 0.97; O 125: 0.38 0.00 -1.59; Zn 55: 1.58 0.67 1.72; Zn 52: -0.94 2.02 1.10; In 17: -1.70 -1.65 0.82; Zn 54: 2.24 -0.33 -1.12; Ga 35: -0.45 1.62 -2.01; O 118: -1.70 1.96 -0.72; O 158: 2.51 1.17 0.10; O 159: -2.27 -1.52 -1.18; O 111: 2.50 -2.10 -0.39; Zn 65: -3.22 0.74 -0.67; In 6: -0.27 -1.23 -3.15; O 152: 2.20 -1.09 2.35; O 155: 0.51 3.26 0.90; O 94: -3.21 -0.01 1.21; O 98: -0.61 -3.59 -0.07; O 97: -0.81 -2.53 2.57; Zn 37: 1.20 -3.50 -0.79; O 150: -1.37 1.98 3.00; O 144: 0.66 3.04 -2.30; O 72: -1.15 0.92 -3.61; In 13: 2.10 3.25 -0.63", "nuclei": [{"nucleus": "²H of atom 162", "is": "a hydroxyl's H", "neighbours_(and_how_many_O_each_metal_has)": "nearest O at 1.001 and 1.63 Å; its O has Zn at 2.06 Å (4 O), Zn at 2.11 Å (4 O), In at 2.25 Å (6 O)", "C_Q_MHz": {"r²SCAN": 0.188, "LAK": 0.185, "HSE06": 0.189}, "η": {"r²SCAN": 0.07, "LAK": 0.07, "HSE06": 0.07}}, {"nucleus": "¹⁷O of atom 80", "is": "a hydroxyl's O", "neighbours_(and_how_many_O_each_metal_has)": "Zn at 2.06 Å (4 O), Zn at 2.11 Å (4 O), In at 2.25 Å (6 O); H at 1.001 Å", "from_the_defect_Å": 1.0, "in_the_perfect_film": "Zn at 1.93 Å (4 O), Zn at 1.96 Å (4 O), In at 2.09 Å (6 O)", "moved_from_there_Å": 0.49, "in_the_perfect_film_in_r²SCAN": {"C_Q_MHz": -5.09, "η": 0.67}, "C_Q_MHz": {"r²SCAN": 4.53, "LAK": 4.56, "HSE06": 4.63}, "η": {"r²SCAN": 0.66, "LAK": 0.8, "HSE06": 0.62}}, {"nucleus": "⁶⁷Zn of atom 55", "is": "the most changed metal within 4 Å", "neighbours": "O at 1.94, 1.96, 1.98 and 2.06 Å; nearest metal Zn at 2.92 Å", "from_the_defect_Å": 2.43, "in_the_perfect_film": "O at 1.93, 1.96, 1.99 and 2.02 Å; nearest metal Zn at 2.76 Å", "moved_from_there_Å": 0.14, "in_the_perfect_film_in_r²SCAN": {"C_Q_MHz": 14.6, "η": 0.47}, "C_Q_MHz": {"r²SCAN": -15.2, "LAK": -15.5, "HSE06": -15.8}, "η": {"r²SCAN": 0.99, "LAK": 0.99, "HSE06": 0.94}}], "other_atoms_within_4_Å": {"columns": "the atom (and its neighbours), its distance from the defect in Å, C_Q in MHz in the perfect film in r²SCAN, the same here in r²SCAN, LAK and HSE06, and η here in r²SCAN", "rows": ["O 125 (InGaZn) 1.63 4.67 3.67 3.39 3.89 0.54", "Zn 52 (4 O) 2.48 22.3 25.5 25.9 25.9 0.39", "In 17 (6 O) 2.51 267 -230 -229 -243 0.41", "Zn 54 (4 O) 2.53 10.7 9.1 9.2 9.3 0.90", "Ga 35 (4 O) 2.62 17.0 16.2 16.3 16.8 0.26", "O 118 (GaZn3) 2.69 -2.56 -2.78 -2.68 -2.91 0.53", "O 158 (In2Zn2) 2.78 -1.07 1.15 1.21 -1.13 0.88", "O 159 (InZn2) 2.98 2.53 -2.11 -1.96 -2.27 1.00", "O 111 (GaZn2) 3.29 3.48 3.68 3.40 3.86 0.60", "Zn 65 (4 O) 3.37 15.4 13.7 14.1 14.2 0.71", "In 6 (5 O) 3.39 -346 -298 -296 -316 0.57", "O 152 (In2GaZn) 3.40 2.54 2.71 2.54 2.82 0.37", "O 155 (In2Zn) 3.42 4.22 4.21 3.91 4.48 0.70", "O 94 (InZn3) 3.43 -2.00 1.79 1.69 1.87 0.88", "O 98 (In2Zn2) 3.64 2.50 2.73 2.53 2.87 0.60", "O 97 (In4) 3.70 -2.59 -2.73 -2.48 -2.91 0.28", "Zn 37 (4 O) 3.78 -17.2 -16.5 -16.9 -17.5 0.56", "O 150 (InZn3) 3.85 -1.94 -1.89 -1.85 -1.97 0.50", "O 144 (In2Ga) 3.87 4.72 4.61 4.34 4.81 0.17", "O 72 (In3Ga) 3.90 2.75 2.49 2.32 2.57 0.27", "In 13 (6 O) 3.92 108 110 108 116 0.62"]}, "run_times": ["r²SCAN ground state, with core levels and field gradients, in VASP, 2 runs (162 to 163 atoms): 588 to 695 s each on 16 vCPUs (AMD EPYC).", "LAK ground state, with core levels and field gradients, in VASP (163 atoms): 679 s on 16 vCPUs (AMD EPYC).", "HSE06 ground state, with core levels and field gradients, in VASP (163 atoms): 2,834 s on 16 vCPUs (AMD EPYC)."]}